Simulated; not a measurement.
{"formula": "Al5C3N", "space_group": "P6_3/mmc", "property": "point defect", "of": {"defect": "N on Al's site", "site": ["Al", "4f", "1/3", "2/3", 0.0479]}, "method": {"name": "DD-RSH-CAM supercell at one k-point, with the atoms held where r²SCAN left them after a search in PBEsol, and corrected for its size", "program": "VASP 6.6.1, with our DFT code for the band gap and the permittivities, and pydefect 0.10.1 for the correction", "known_error": "This sort of defect wasn't checked systematically, but donors' levels deeper than 0.1 eV were 0.4 eV from measured ones on average, and anion vacancies' 0.2 eV."}, "notes": ["The exact exchange is cut off at 6.9 Å, the radius of a sphere of the supercell's volume, but the nearest images lie only 8.8 Å apart. So electrons partly exchange with their own copies, which lowers the valence band, and can put a level in DD-RSH-CAM too high in the gap by some tenths of an eV.", "The remaining notes are on the crystal's structure and ground state.", "A measured crystal that otherwise matches it is reported with a distortion to a lower symmetry, which the calculated one lacks.", "The gap in r²SCAN is typically 20 to 30% too narrow, by our tests."], "caution": "Some of these results are doubtful; see the notes after them.", "values": {"host_band_gap_eV": 2.57, "stable_charges": [0, -3, -4], "further_charges_may_be_stable": true, "transition_levels": [{"charges": "0/-3", "above_valence_band_eV": 1.86, "below_conduction_band_eV": 0.71}, {"charges": "-3/-4", "above_valence_band_eV": 1.89, "below_conduction_band_eV": 0.69}]}, "structure": {"cell": {"a": 3.328, "c": 20.806}, "sites": [["Al", "2c", "1/3", "2/3", 0.25], ["Al", "4e", 0, 0, 0.1541], ["Al", "4f", "1/3", "2/3", 0.0479], ["C", "2a", 0, 0, 0], ["C", "4f", "1/3", "2/3", 0.14], ["N", "2b", 0, 0, 0.25]], "relaxed_in": "r²SCAN", "starting_structure": "a measured one from the Crystallography Open Database"}, "ground_state": {"method": "r²SCAN", "program": "our DFT code", "energy_above_hull_meV_per_atom": 47, "magnetic_order": "none"}, "notes_on_the_results": {"notes": ["Charges from +2 to −4 were calculated, in a supercell of 126 atoms whose images lie 8.8 Å apart. There, at one mean-value k-point, away from Γ, VASP relaxed 28 defect structures with PBEsol, and then, with r²SCAN, the best at each charge that the defect held. A relaxation stops, often at its first step in the second functional, once it is predicted to gain under 4 meV more in the first or 8 meV in the second, and that gain is counted. One that runs out of steps may have up to 50 meV left. The size correction (after Kumagai and Oba) uses a static permittivity of 14 to 25 by axis. Of three sites it is on the one that is lowest at a charge of +2, by 0.54 and 2.20 eV in PBEsol. Its other charges were started only there, and on another site its levels may differ.", "VASP then ran DD-RSH-CAM on five of the defect's structures and on the perfect cell, with the atoms held. Those are the states that were stable in r²SCAN or might become so, and the hybrid hasn't tested any other charge. The valence-band top is the perfect cell's highest level, moved by r²SCAN's step from its k-point to the true top, and the gap of 2.6 eV is DD-RSH-CAM's by our DFT code. DD-RSH-CAM's share of exact exchange falls from 100% at short range to 15% at long range, which is the inverse of the crystal's electronic permittivity, and is half way between at 0.4 Å.", "As the Fermi level rises through the gap, the defect's charge seems to go from 0 to −3, then −4. (0/−3) lies 1.86 eV above the valence-band top and 0.71 eV below the conduction-band bottom. It takes more than one electron at once (negative U), and there the charge −1 lies 0.24 eV higher and −2 lies 0.01 eV higher. (−3/−4) lies 1.89 eV above the valence-band top and 0.69 eV below the conduction-band bottom. No positive state was found to be stable in the gap.", "Counting from the valence-band top, the study from r²SCAN's energies, in HSE06's gap of 2.3 eV, has (0/−3) at 1.67 eV; (−3/−4) at 1.69 eV. That puts (0/−3) 0.64 eV and (−3/−4) 0.63 eV below HSE06's conduction-band bottom.", "At a charge of 0, it has 1 C at 1.20 Å, where Al had 4 C at 1.92 to 2.16 Å (of which 3 C are now 2.90 to 3.56 Å away), and lies 1.4 Å off the site. At a charge of −3, with one unpaired electron and 69% of the atoms' spin on one N and one C, it has 1 C at 1.42 Å, where Al had 4 C at 1.92 to 2.16 Å (of which 3 C are now 3.10 to 3.90 Å away), and lies 2.1 Å off the site. At a charge of −4, it has 1 C at 1.52 Å and 2 Al at 1.84 Å, where Al had 4 C at 1.92 to 2.16 Å (of which 3 C are now 3.17 to 4.02 Å away), and lies 2.3 Å off the site.", "At a charge of 0, DD-RSH-CAM leaves a force of 2.1 eV/Å, net of any in the perfect cell, on an atom, so that state might gain up to some tenths of an eV by relaxing.", "At a charge of −3 and −4 it has moved so far that it is really an interstitial beside a vacancy. Only the nearest neighbours are listed, so longer bonds may be left out.", "The study in r²SCAN has this doubt. By a count of its electrons it could be a donor, but no run at a positive charge gave a state that is counted. r²SCAN's valence band lies above HSE06's, and may cover a donor level. So any level near that band may be wrong, and a positive charge may be stable.", "The study in r²SCAN has these doubts, which the hybrid hasn't tested. A separate search, for the crystal's doping limits, found this defect lower, with a formation energy at the valence-band top of 4.35 eV at a charge of +2, though perhaps on another site. So a stable charge or a level may be missing or wrong here.", "The remaining notes are on the crystal's structure and ground state.", "The crystal's relaxation began in space group P6_3mc with 18 atoms in the primitive cell, and ended within 0.03 Å of the higher symmetry of space group P6_3/mmc."]}, "run_times": {"this_property": ["Our DFT code, r²SCAN DFPT permittivity and Born charges with their ground state (18 atoms, 128 k-points, further k-points of its own for the field's response): 12 s on 16 vCPUs (AMD EPYC).", "Our DFT code, RPA@r²SCAN dielectric matrix at one q-point with its ground state (18 atoms, 9 k-points, 832 empty bands, 150 eV screening cutoff): 14 s on 16 vCPUs (AMD EPYC).", "Our DFT code, DD-RSH-CAM single point (18 atoms, 98 k-points): 24 s on 16 vCPUs (AMD EPYC).", "Our DFT code, DD-RSH-CAM's screened stand-in single point with band energies (18 atoms, 98 k-points, bands at 1 k-point): 37 s on 16 vCPUs (AMD EPYC).", "Our DFT code, r²SCAN single point (18 atoms, 98 k-points): 6 s on 4 vCPUs (AMD EPYC).", "Our DFT code, HSE06 single point with band energies (18 atoms, 98 k-points, bands at 1 k-point): 44 s on 16 vCPUs (AMD EPYC).", "Our DFT code, r²SCAN single point with band energies (18 atoms, 162 k-points, bands at 4 k-points): 10 s on 4 vCPUs (AMD EPYC).", "Our DFT code, r²SCAN DFPT Γ-point phonons, permittivity and Born charges with their ground state (18 atoms, 128 k-points, further k-points of its own for the field's response): 25 s on 16 vCPUs (AMD EPYC).", "pydefect, finite-size charge corrections, 30 runs: 2 to 4 s each on 4 vCPUs, summing to 94 s.", "Its runs, timed or not, include those on the perfect crystal, and the semilocal search for the defect's structures."]}}